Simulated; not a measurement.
{"formula": "CsRb2KBr4", "space_group": "P2/m", "property": "Bader charges", "method": {"name": "r²SCAN+rVV10, with Bader's analysis of the density", "program": "our DFT code", "known_error": "In our tests on over 100 crystals, our DFT code's and VASP's mean charges of an element differed by 0.01 e in the median, and by about 0.3 e at most, in perchlorates, where our DFT code's match a calculation with all the electrons."}, "notes": ["A Bader charge is not an oxidation state: in a salt it's usually smaller, and in an alloy it also counts how the atoms share the space.", "Our own script averages the atoms' charges, and gives any maximum of the density on a bond between two like atoms of a non-metal or metalloid to those atoms.", "The remaining notes are on the crystal's structure and ground state.", "The gap of a halide in r²SCAN+rVV10 is typically 25 to 35% too narrow, by our tests."], "structure": {"cell": {"a": 8.413, "b": 4.856, "c": 8.457, "beta": 109.36}, "sites": [["Cs", "1a", 0, 0, 0], ["Rb", "1e", 0.5, 0.5, 0], ["Rb", "1g", 0.5, 0, 0.5], ["K", "1f", 0, 0.5, 0.5], ["Br", "2m", 0.247, 0, 0.7367], ["Br", "2n", 0.2564, 0.5, 0.2655]], "relaxed_in": "r²SCAN+rVV10", "starting_structure": "a calculated one from the Alexandria database"}, "values": {"mean_charges_e": {"Cs": 0.82, "Rb": 0.84, "K": 0.85, "Br": -0.84}, "mean_basin_volumes_Å3": {"Cs": 39.1, "Rb": 29.8, "K": 23.8, "Br": 49.0}}, "ground_state": {"method": "r²SCAN+rVV10", "program": "our DFT code", "energy_above_hull_meV_per_atom": 26, "magnetic_order": "none"}, "notes_on_the_results": {"notes": ["The basins leave out 2% of the cell, where the density is under 0.001 electrons per bohr³."]}, "run_times": {"this_property": ["Our DFT code, r²SCAN+rVV10 single point with Bader charges (8 atoms, 120 k-points): 22 s on 4 vCPUs (Intel Xeon)."]}}